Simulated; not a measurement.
{"formula": "Mg3P2", "space_group": "Ia-3", "property": "point defect", "of": {"defect": "interstitial Mg"}, "method": {"name": "r²SCAN supercell at one k-point, searched from several starting structures in PBEsol, corrected for its size, and set against HSE06's band edges", "program": "VASP 6.6.1, with our DFT code for the band edges and the permittivity, and pydefect 0.10.1 for the correction"}, "notes": ["Charges from +2 to 0 were calculated, in a supercell of 80 atoms whose images lie 12.0 Å apart. There, at one mean-value k-point, away from Γ, VASP relaxed nine defect structures with PBEsol, and then, with r²SCAN, the best at each charge that the defect held. A relaxation stops, often at its first step in the second functional, once it is predicted to gain under 4 meV more in the first or 8 meV in the second, and that gain is counted. One that runs out of steps may have up to 50 meV left. The size correction (after Kumagai and Oba) uses a static permittivity of 11.0.", "Aligned by the mean electrostatic potential, HSE06's valence-band top lies 0.31 eV below r²SCAN's, and its conduction-band bottom 0.03 eV below r²SCAN's, whose gap is 1.97 eV with the supercell's settings. Unless it is said below, a deep level stays put while those edges move, so its depth changes by that edge's shift.", "Only its likeliest places were calculated, so a lower one may have been missed. Only the nearest neighbours are listed, so longer bonds may be left out.", "The remaining notes are on the crystal's structure and ground state.", "The gap in r²SCAN is typically 20 to 30% too narrow, by our tests."], "caution": "Some of these results are doubtful; see the notes after them.", "values": {"host_band_gap_eV": 2.24, "stable_charges": [2, 1, 0], "further_charges_may_be_stable": true, "transition_levels": [{"charges": "+2/+1", "above_valence_band_eV": 2.08, "below_conduction_band_eV": 0.16, "kind": "shallow donor"}, {"charges": "+1/0", "above_valence_band_eV": 2.2, "below_conduction_band_eV": 0.04, "kind": "shallow donor"}], "formation_energy_with_fermi_level_at_valence_band_top_eV": {"+2": -2.84, "+1": -0.76, "0": 1.45}, "formation_energy_with_fermi_level_in_mid_gap_eV": -0.6, "growth_for_these_energies": {"favours_the_defect": "most", "chemical_potentials_from_elements_at_0_K_eV": {"Mg": 0.0}, "in_equilibrium_with": ["elemental Mg"]}, "opposite_growth": {"chemical_potentials_from_elements_at_0_K_eV": {"Mg": -1.25}, "in_equilibrium_with": ["solid MgP₄ from the Materials Project"], "adds_to_formation_energy_eV": 1.25}}, "structure": {"cell": {"a": 12.011}, "sites": [["Mg", "48e", 0.1038, 0.1362, 0.6299], ["P", "8a", 0, 0, 0], ["P", "24d", 0.2737, 0, 0.25]], "relaxed_in": "r²SCAN", "starting_structure": "a measured one from the Crystallography Open Database"}, "ground_state": {"method": "r²SCAN", "program": "our DFT code", "energy_above_hull_meV_per_atom": 0, "magnetic_order": "none"}, "notes_on_the_results": {"notes": ["The level (+2/+1) is shallow: no deeper state of its electron was found by a search that began in PBEsol, and a hydrogen-like model with a calculated band mass of 0.35 free-electron masses binds it by roughly 0.16 eV. The level (+1/0) is shallow: no deeper state of its electron was found by a search that began in PBEsol, and a hydrogen-like model with a calculated band mass of 0.35 free-electron masses binds it by roughly 0.04 eV.", "At a charge of +2, it has 4 P at 2.59 Å and 6 Mg at 3.01 to 3.05 Å.", "No run was made at a negative charge, since the search stops where PBEsol shows no level of the defect's own for more electrons, so such a state isn't ruled out.", "With the Fermi level less than 1.42 eV above the valence-band top its energy is below zero, so it would form until it had pushed the Fermi level back."], "on_the_method": {"known_error": "This sort of defect wasn't checked systematically, but donors' levels deeper than 0.1 eV were 0.4 eV from measured ones on average, and anion vacancies' 0.6 eV; formation energies were 0.5 eV off for Schottky and Frenkel pairs, nearly all in halides, and a like calculation of neutral oxygen vacancies was 0.8 eV off."}}, "run_times": {"this_property": ["Our DFT code, r²SCAN single point (40 atoms, 3×3×3 k-mesh): 14 s on 4 vCPUs (AMD EPYC).", "Our DFT code, HSE06 single point (40 atoms, 3×3×3 k-mesh): 93 s on 32 vCPUs (AMD EPYC).", "Our DFT code, r²SCAN single point with band energies (40 atoms, 3×3×3 k-mesh, bands at 4 k-points): 8 s on 16 vCPUs (AMD EPYC).", "Our DFT code, r²SCAN DFPT Γ-point phonons, permittivity and Born charges with their ground state (40 atoms, 3×3×3 k-mesh, further k-points of its own for the field's response): 2.4 min on 16 vCPUs (AMD EPYC).", "pydefect, finite-size charge corrections, 8 runs: 2 to 4 s each on 4 vCPUs, summing to 22 s.", "Its runs, timed or not, include those on the perfect crystal, and any on an element, but not those behind its hull of competing phases."]}}